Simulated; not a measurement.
{"formula": "Nb4SnC2Te", "space_group": "P-6m2", "property": "optical response and colour of a metal", "method": {"name": "r²SCAN", "program": "dft", "known_error": "In our tests on 21 metals, its reflectance near 633 nm missed the measured one by 4 percentage points in the median, but by 19 to 28 in copper, TiN and AuAl₂, and in an earlier test by 38 in VN."}, "notes": ["The spectrum is that of independent particles, without local fields or spin–orbit coupling. The free electrons' damping isn't calculated, but taken as 0.1 eV. The transitions between bands are smeared by 0.1 eV, and their lifetimes, which would smooth peaks and dips, are left out.", "A reflectance is a flat surface's at normal incidence, and the colour is that of its mirror reflection in daylight. They and ε are means over polarisations. The film is free-standing and has that mean ε, and the sunlight is AM1.5G. The sphere is far smaller than the wavelength, and a value for a range is a mean over photon energy.", "The lowest plasmon is taken as the first energy at which ε₁ rises through zero with an ε₂ under 2, or under 5 if that zero is sharp. The strongest peak of energy loss can lie far higher. Over 8 eV ε₁ often grazes zero, so the plasmon can be many eV wide, and another zero could have counted. Its energy hasn't been tested against measurement."], "values": {"unscreened_plasma_energy_of_free_electrons_eV": 4.47, "least_unscreened_plasma_energy_over_polarisations_eV": 3.64, "polarisation_of_plasmon_and_onset": "across c", "lowest_plasmon_eV": 20.0, "interband_onset_eV": null, "reflectance_percent": {"450 nm": 49, "550 nm": 52, "633 nm": 60, "650 nm": 60}, "permittivity_at_633_nm": {"ε1": -5.2, "ε2": 21}, "interband_ε2": {"0.5 eV": 58, "0.75 eV": 33, "1 eV": 46, "1.25 eV": 34, "1.5 eV": 28, "2 eV": 20, "3 eV": 12, "5 eV": 11}, "plasmonic_quality_−ε1/ε2_at_633_nm": 0.24, "colour_CIELAB": {"L*": 78, "a*": 4, "b*": 5, "C*": 6}, "sunlight_absorbed_by_an_opaque_piece_percent": 40, "daylight_through_a_10_nm_film_percent": 25, "width_of_hyperbolic_range_eV": 0.0, "absorption_of_a_small_sphere_in_water_um2_per_um3": {"400 to 700 nm": 16, "700 to 1350 nm": 4.6}, "mean_interband_ε2_from_800_to_2500_nm": 38}, "structure": {"cell": {"a": 3.383, "c": 13.088}, "sites": [["Nb", "2g", 0, 0, 0.3346], ["Nb", "2h", "1/3", "2/3", 0.1726], ["Sn", "1a", 0, 0, 0], ["C", "2i", "2/3", "1/3", 0.2543], ["Te", "1d", "1/3", "2/3", 0.5]], "relaxed_in": "r²SCAN", "starting_structure": "a calculated one from the Open Quantum Materials Database"}, "ground_state": {"method": "r²SCAN", "program": "dft", "energy_above_hull_meV_per_atom": 100, "magnetic_order": "none"}, "notes_on_the_results": {"notes": ["The free electrons' plasma energy is 4.47 eV (4.8 across c and 3.6 along c). The plasmon is given for light polarised across c, where the crystal conducts best. That polarisation's ε₁ first rises through zero at 2.33 eV, but with an ε₂ of 12 that is too damped to count as a plasmon. The lowest zero that is sharp, or has little loss, is the plasmon at 20.00 eV.", "For light polarised across c, the ε₂ of the transitions between bands is already over 1 at 0.3 eV, the lowest energy that is looked at, so no onset is given. A clear window, in which it stays under 1 just above the plasmon, is looked for only where the plasmon lies under 5 eV.", "At 633 nm, depending on the polarisation, it reflects 59% across c and 62% along c, a contrast of 4 points by the unrounded values.", "The absorption of a small sphere of it in water has no strong, clear peak between 0.5 and 5 eV, but rises to 43 μm² per μm³ by 5 eV. The sphere's plasmon needs ε₁ near −3.5 and a small ε₂.", "From 2.33 eV to 3.53 eV, ε₁ is negative for one polarisation and positive for another, and that is the widest of several such stretches. But to count as hyperbolic it has to be larger in size than ε₂ in both, and no such range is 0.05 eV wide. Within that stretch it comes nearest at 2.60 eV, where ε is 4.4 + 12i across c and −7.6 + 18i along c."]}, "run_times": {"this_property": ["r²SCAN single point with independent-particle optics (8 atoms, 676 k-points, 106 bands, k·p interpolation between the k-points): 78 s on 4 vCPUs (Intel Xeon)."]}}